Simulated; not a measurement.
{"formula": "Co5CuAl6", "space_group": "Cmmm", "property": "orbital make-up of the electronic states", "method": {"name": "r²SCAN, with Löwdin's projections of the states", "program": "our DFT code", "known_error": "In our tests on 61 crystals, our DFT code and VASP agreed within 0.05 eV on a centre and 1 point on a share nine times in ten, but another choice of orbitals often changes a share by 10 to 60% of itself, and typically moves a centre by 0.1 eV, or by 0.3 for an early metal's d and 0.7 for a metal's p."}, "notes": ["Our DFT code projects the states on free atoms' orbitals, made orthogonal by Löwdin's method, and our own script averages over energy, so counts and shares are approximate.", "A shell's centre is the mean energy of the middle 80% of its filled states, over all its element's atoms, and its marks are the means around their 10% and 90% points. Its count includes its share of the bonds, so a formally empty shell has one too.", "Energies are from the Fermi level, and states are counted down to −12 eV, or −17 for Al 3p. A shell may have gaps between its marks, so its centre is a mean and needn't be a level. Weight in a distant band can pull a mark far out, and the centre too.", "Densities of states are of both spins, and are converged to about 5%, except beside narrow peaks and in dips. Those at the Fermi level are averaged over about 0.1 eV, so beside a steep edge they take in its tail.", "The rest of the states lies in shells that aren't named, such as most elements' outer s, or in no orbital, as between the atoms. Most metals' empty p shells aren't projected on, so their neighbours' counts and shares take in part of that weight.", "The remaining notes are on the crystal's structure and ground state.", "r²SCAN puts the magnetic metals Cr, Fe and Co too low in energy beside many of their compounds, so one that has been made can seem unstable, most of all where that element is among its competing phases.", "r²SCAN can give a metal moments that are too large, or that the real one lacks, and can choose the wrong order."], "caution": "The crystal's structure or ground state is in some doubt; see the notes after the results.", "values": {"filled_shells": {"Co 3d": {"electrons_per_atom": 8.1, "centre_eV": -2.15, "lower_mark_eV": -4.1, "upper_mark_eV": -1.0}, "Cu 3d": {"electrons_per_atom": 9.7, "centre_eV": -4.4, "lower_mark_eV": -5.5, "upper_mark_eV": -3.0}, "Al 3p": {"electrons_per_atom": 2.4, "centre_eV": -4.5, "lower_mark_eV": -8.5, "upper_mark_eV": -1.4}}, "states_at_the_fermi_level_per_eV_per_atom": 0.3, "mean_states_per_eV_per_atom_in_ranges_from_the_fermi_level": {"−1.5 to 0 eV": 0.76, "−0.3 to 0 eV": 0.25, "0 to 0.3 eV": 0.42, "0 to 1.5 eV": 0.41}, "shares_at_the_fermi_level_percent": {"Co 3d": 58, "Al 3p": 25, "Cu 3d": 3, "the rest": 14}, "states_at_the_fermi_level_per_eV_per_atom_of_its_element": {"Co 3d": 0.41, "Cu 3d": 0.1, "Al 3p": 0.15}}, "structure": {"cell": {"a": 4.077, "b": 12.239, "c": 5.639}, "sites": [["Co", "2a", 0, 0, 0], ["Co", "4i", 0, 0.3344, 0], ["Co", "4j", 0, 0.3355, 0.5], ["Cu", "2d", 0, 0, 0.5], ["Al", "4l", 0, 0.5, 0.2403], ["Al", "8n", 0, 0.1701, 0.2448]], "relaxed_in": "r²SCAN", "starting_structure": "a calculated one from the Alexandria database"}, "ground_state": {"method": "r²SCAN", "program": "our DFT code", "energy_above_hull_meV_per_atom": 17, "magnetic_order": "ferrimagnetic", "kind_of_order_is_decided_in_this_method": false}, "notes_on_the_results": {"notes": ["Within 1.5 eV of the Fermi level the density of states, per eV and atom and averaged over about 0.1 eV, is highest (1.80) at the lower end of that range. Within 1.5 eV of the Fermi level it is lowest (0.25) at −0.20 eV.", "The remaining notes are on the crystal's structure and ground state.", "The magnetic order is undecided, since the lowest states are too close to rank with confidence."]}, "run_times": {"this_property": ["Our DFT code, r²SCAN single point with density of states (12 atoms, 567 k-points, 3,468-point k-mesh for the density of states, spin-polarised): 81 s on 16 vCPUs (AMD EPYC)."]}}